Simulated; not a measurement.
{"formula": "K6CuSi2O8", "space_group": "P-1", "property": "lattice thermal conductivity", "of": {"temperature_K": 600}, "method": {"name": "the phonons' Boltzmann equation with three-phonon, four-phonon and isotope scattering but none by spins, and wave-like tunnelling between branches, on forces from r²SCAN", "program": "The DFT code, phono3py 4.13 and FourPhonon 1.3, with our own scripts for the force constants", "known_error": "In our tests near 300 K, some in PBEsol, crystals that were too anharmonic for this method or had imaginary modes came out at 0.3 to 4 times the measured value."}, "notes": ["The crystal is taken as perfectly ordered, and any mixing of its elements on one kind of site, as in a solid solution, would usually lower the conductivity, and greatly if their masses differ widely.", "The forces are those of the antiferromagnetic state that was calculated, at 0 K. Heat that the spins carry is left out, and so is their scattering of phonons. That scattering would lower the lattice's part, above all where the spins are disordered. In our test at 300 K, MnF₂, MnO and MnTe, and NiO and Fe₂O₃ with a U, came out at 0.7 to 1.4 times their measured conductivities, but Cr₂O₃ at 3.4 times.", "An element's sites are numbered in the order in which the structure lists them.", "Wavevectors q are in the reciprocal axes of the conventional cell.", "The remaining notes are on the crystal's structure and ground state.", "r²SCAN can choose the wrong magnetic order, or give one to a crystal that really has none."], "caution": "Some of these results are doubtful; see the notes after them.", "values": {"conductivity_W_per_m_K": null}, "structure": {"cell": {"a": 6.17, "b": 6.675, "c": 7.499, "alpha": 83.28, "beta": 87.48, "gamma": 69.87}, "sites": [["K", "2i", 0.1996, 0.1953, 0.5255], ["K", "2i", 0.2738, 0.3137, 0.0597], ["K", "2i", 0.3462, 0.6701, 0.3347], ["Cu", "1a", 0, 0, 0], ["Si", "2i", 0.2186, 0.7399, 0.7685], ["O", "2i", 0.0191, 0.0423, 0.2526], ["O", "2i", 0.1677, 0.5318, 0.7144], ["O", "2i", 0.254, 0.7291, 0.9895], ["O", "2i", 0.4363, 0.7754, 0.6579]], "relaxed_in": "r²SCAN", "starting_structure": "a calculated one from the Materials Project"}, "ground_state": {"method": "r²SCAN", "program": "dft", "energy_above_hull_meV_per_atom": 0, "magnetic_order": "antiferromagnetic"}, "notes_on_the_results": {"notes": ["The conductivity isn't settled, since at 600 K the calculated widths of its phonons are on average 9.1% of their frequencies, and we trust this perturbation theory only up to 8%. Without four-phonon scattering, whose calculated rates are unsure once they are so high, the mean width would be 5.4%. The fitted force constants give no imaginary phonon.", "The solution itself came to 0.86 W/(m K), as a mean over directions. That and the figures below may be far off, and count as no values. In our tests, crystals that were too anharmonic mostly came out at 0.4 to 0.9 times their measured conductivities, but CuI at 4 times. The force constants were fitted to the forces in 70 randomly displaced supercells, with Born charges found by perturbation theory with PBEsol+U, on the crystal as relaxed in that, with a U of 7 eV on Cu.", "By direction, the solution came to 0.73 W/(m K) along a, 0.79 along b and 0.96 along c, and its principal values are 0.65, 0.83 and 1.11. The lowest lies 27° from a.", "The heat capacity is 2.26 MJ/(m³ K). In displacements as large as classical thermal motion's, the cubic forces are 25% of the harmonic ones. The strongest bonds set that figure, which says little of a loosely held atom. Over all the modes, most of which carry little heat, the phonons' widths are on average 9.1% of their frequencies, and would be 5.4% without four-phonon scattering. Four-phonon collisions make 23% of the scattering of those that carry the heat.", "Half of the heat is carried by phonons below 49 cm⁻¹, and nine tenths below 434, in a spectrum that reaches 984 and whose widest gap runs from 577 to 785. Half is carried by free paths of over 4.1 nm, in modes that hold 0.72% of the heat capacity. Half is carried by phonons that are faster than 2.4 km/s, and half by those that live longer than 1.4 ps. These medians follow whichever modes still carry the heat, so more scattering can raise them.", "By frequency, in steps of 100 cm⁻¹ from zero, the shares of the heat are 76, 11, 3, 1, 3 and 4%, with 3% above 600. By branch, counted from the lowest at each wavevector, the first 6 carry 20, 24, 20, 6, 3 and 2%, and the other 45 together 25%.", "These are the 8 modes with the largest shares of the heat on this mesh of 441 wavevectors, each with its number of equivalent wavevectors, its frequency, speed and lifetime, and their joint share: branch 3 at q = (1/9, 0, 0), ×2, 31 cm⁻¹, 5.1 km/s, 5.1 ps, 3.0%; branch 2 at q = (0, 0, 1/7), ×2, 21 cm⁻¹, 3.3 km/s, 11 ps, 2.8%; branch 2 at q = (0, 1/7, 0), ×2, 25 cm⁻¹, 3.3 km/s, 9.3 ps, 2.8%; branch 3 at q = (0, 1/7, 0), ×2, 39 cm⁻¹, 5.3 km/s, 3.2 ps, 2.5%; branch 3 at q = (0, 0, 1/7), ×2, 34 cm⁻¹, 5.1 km/s, 3.7 ps, 2.3%; branch 3 at q = (1/9, 1/7, 0), ×2, 36 cm⁻¹, 4.3 km/s, 4.4 ps, 2.1%; branch 2 at q = (1/9, 0, 0), ×2, 19 cm⁻¹, 3.0 km/s, 9.8 ps, 2.0%; branch 1 at q = (1/9, 0, 0), ×2, 18 cm⁻¹, 2.8 km/s, 8.7 ps, 1.6%. The modes nearest Γ also stand for the longer waves that the mesh misses, so their shares, and those of the lowest frequencies, depend on the mesh. The four-phonon rates are sampled at random, so the lifetime and share of a mode that is scattered mostly that way can be far off.", "It would be 22% higher without four-phonon scattering, the same with one isotope of each element, and the same by relaxation times, which treat every collision as resisting the flow. Tunnelling between modes gives 45% of it, or 0.39 W/(m K), which is left out of the shares of the heat above. Our own correction for the longest sound waves, which phono3py's mesh samples poorly, gives 8% of the conductivity. In grains of 100 nm, whose walls scatter every phonon, it is 0.82 W/(m K), or 95% as much. That includes 0.39 W/(m K) of tunnelling, which was calculated again with the walls' scattering added to the modes' widths. Of the heat in those grains, tunnelling aside, half is carried below 52 cm⁻¹ and nine tenths below 443, and the lowest three branches carry 60%. With tunnelling, the conductivity within such a grain is 0.70 W/(m K) along a, 0.75 along b and 0.92 along c. Tunnelling isn't calculated again for the mean values without four-phonon scattering and with one isotope of each element, but is held at 0.39 W/(m K).", "By the fitted force constants, the lowest optical mode at Γ is 57 cm⁻¹, with 95% of its kinetic energy on K (66% on K3 and 21% on K2); and the lowest mode of the waves that double the cell, at q = (0, 0, 1/2), is 50 cm⁻¹, with 78% of its kinetic energy on K (44% on K3 and 22% on K1) and 17% on O. A mode can be low because its atoms are heavy, so these shares needn't show which atom is held most loosely.", "At 600 K its phonons are strongly damped. Heat then also shifts their frequencies, which is left out, and can change the value by a third or more.", "A separate calculation of its harmonic spectrum, by frozen waves, found no imaginary mode at its own wavevectors.", "The remaining notes are on the crystal's structure and ground state.", "Without a U, the gap in r²SCAN of a compound with moments on an open d shell can be several times too narrow."]}, "run_times": {"this_property": ["Drawing of randomly displaced supercells: 4 s on 4 vCPUs (AMD EPYC).", "r²SCAN single point, 74 runs (spin-polarised): from 29 s (102 atoms, 4 k-points) to 3.8 min (170 atoms, 9 k-points) on 16 vCPUs (AMD EPYC), summing to 87 min.", "PBEsol+U single point, 3 runs (34 atoms, spin-polarised): from 12 s (24 k-points) to 29 s (72 k-points) on 16 vCPUs (AMD EPYC), summing to 55 s.", "PBEsol+U search for the lowest filling of the orbitals (34 atoms, 6 k-points, spin-polarised, light settings): 9 s on 4 vCPUs (AMD EPYC).", "PBEsol+U relaxation (34 atoms, 24 k-points, spin-polarised, 5 steps): 28 s on 16 vCPUs (AMD EPYC).", "PBEsol+U single point with band energies, 2 runs (34 atoms, 72 k-points, spin-polarised): 32 s (bands at 30 k-points) and 58 s (bands at 85 k-points) on 16 vCPUs (AMD EPYC).", "PBEsol+U DFPT permittivity and Born charges with their ground state (34 atoms, 36 k-points, further k-points of its own for the field's response, spin-polarised): 1.8 min on 16 vCPUs (AMD EPYC).", "phono3py and FourPhonon, phonon Boltzmann transport with three-phonon scattering and randomly sampled four-phonon processes, after a fit of force constants to given forces (17 atoms, 441 three-phonon q-points): 11 min on 16 vCPUs (AMD EPYC).", "Together these used 27 vCPU-hours."]}}